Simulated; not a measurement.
{"formula": "KAgCeCl6", "space_group": "P-31c", "property": "refractive index and optical absorption", "method": {"name": "r²SCAN+rVV10 by independent particles, moved to HSE06's gap, without excitons, local fields, phonons or spin–orbit coupling", "program": "dft", "known_error": "In our tests on 54 crystals with direct gaps over 1.2 eV, it missed the refractive index measured below the gap by 3% on average, while Abbe numbers were about a quarter too high, and absorption near the edge was often only half the measured."}, "notes": ["The onsets share the error of HSE06's gap. In our three tests on gaps that end in an empty f level, HSE06 without spin–orbit coupling lay 0 to 1.1 eV above the measured optical gap.", "Coordinates of k are in the reciprocal axes of the conventional cell.", "The remaining notes are on the crystal's structure and ground state.", "r²SCAN+rVV10 puts Cu's and Ag's filled d levels too high, so such a compound's gap is typically 1 to 2 eV too narrow, and can close."], "caution": "Some of these results are doubtful; see the notes after them.", "values": {"refractive_index_at_long_wavelengths": 1.86, "electronic_permittivity": 3.46, "refractive_index_at_589_nm": 2.31, "refractive_index_at_589_nm_by_polarisation": {"across c": 2.49, "along c": 1.9}, "birefringence_at_long_wavelengths": 0.125, "birefringence_at_589_nm": 0.595, "abbe_number": null, "onset_of_direct_absorption_at_1_per_μm_eV": 2.19, "onset_above_band_gap_eV": 0.11, "onset_of_direct_absorption_at_10_per_μm_eV": 2.24, "direct_absorption_at_589_nm_per_μm": 0.56, "efficiency_of_an_ideal_solar_cell_0.5_μm_thick_by_direct_absorption_percent": 12.7}, "structure": {"cell": {"a": 6.838, "c": 13.43}, "sites": [["K", "2b", 0, 0, 0], ["Ag", "2c", "1/3", "2/3", 0.25], ["Ce", "2d", "2/3", "1/3", 0.25], ["Cl", "12i", 0.0092, 0.3667, 0.6347]], "relaxed_in": "r²SCAN+rVV10", "starting_structure": "a calculated one from the Alexandria database"}, "ground_state": {"method": "r²SCAN+rVV10", "program": "dft", "energy_above_hull_meV_per_atom": 28, "magnetic_order": "none"}, "notes_on_the_results": {"notes": ["Every transition is moved up by 1.30 eV, which makes the least direct gap 2.08 eV, as in HSE06. That is also its band gap.", "The transition across r²SCAN+rVV10's least direct gap, at a point near k = (0.67, −0.33, 0.33), is forbidden or nearly so: its Kane energy 2|p|²/m is under 0.01 eV. No transition at that point up to 3.0 eV higher has a mean Kane energy of 1 eV.", "The polarisations' onsets lie close together: their spread, from where one reaches 1 per μm to where all do, is 0.05 eV.", "Up to 9 eV, the mean ε₂, smoothed by 0.1 eV, has 6 peaks, of which the lowest in energy and the most prominent are 3.8 at 2.3 eV, 3.2 at 5.6 eV, 2.6 at 7.7 eV and 2.5 at 8.3 eV.", "Light of 589 nm lies above the direct gap, so the index there is the real part of a complex one, which we haven't tested and which can change fast with the wavelength. The mean index doesn't rise from 656 nm to 486, where it is 2.07 and 1.22, so it has no Abbe number.", "Sunlight (AM1.5G) offers 12.9 mA/cm² above the band gap of 2.08 eV, of which a film 500 nm thick on a mirror, with no reflection at its front, absorbs 7.8. With only the radiative loss of a perfect absorber with that gap, a film's efficiency would be 12.7%. That is as uncertain as the absorption near the edge.", "The shift exceeds the gap that it corrects, so the strength of the absorption near the edge is uncertain. r²SCAN+rVV10 misplaces the f levels of Ce, so the transitions from or to them are unreliable.", "Spin–orbit coupling, which is left out, narrows the least direct gap by 0.15 eV, and may move the onsets by as much. The absorption at 589 nm could then be much stronger."]}, "run_times": {"this_property": ["HSE06 single point with band energies (18 atoms, 32 k-points, bands at 2 k-points): 2.0 min on 16 vCPUs (Intel Xeon).", "r²SCAN+rVV10 single point with independent-particle optics (18 atoms, 75 k-points, 201 bands, k·p interpolation between the k-points): 1.7 min on 4 vCPUs (Intel Xeon).", "r²SCAN+rVV10 single point with independent-particle optics (18 atoms, 75 k-points, 1 k-point for the optics, 53 empty bands): 36 s on 16 vCPUs (Intel Xeon).", "Together these used 49 vCPU-minutes."]}}